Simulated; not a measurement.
{"formula": "CsHgF2", "space_group": "P2_1/c", "property": "electric field gradients and quadrupole couplings", "method": {"name": "r²SCAN", "program": "dft", "known_error": "These runs use's own PAW data, which differ from the ground state's."}, "notes": ["The gradients are for atoms at rest. Vzz is the tensor's principal value of largest size. A coupling is the size of eQVzz/h, for the isotope's tabulated quadrupole moment Q (Stone, IAEA, INDC(NDS)-0833, 2021). A site's number counts its element's sites in the structure's order.", "Spin–orbit coupling is left out, which can move the gradients at and beside Hg. In our tests it moved some heavy elements' by next to nothing, and Bi's in Bi₂Se₃ by over half.", "We haven't compared a gradient at Hg with measurement, so the known error doesn't cover it.", "The remaining notes are on the crystal's structure and ground state.", "The gap of a halide in r²SCAN is typically 25 to 35% too narrow, by our tests."], "values": {"sites": {"Cs": {"Vzz_1e21_V_per_m2": 4.2, "asymmetry": 0.32, "isotope": "133Cs", "quadrupole_coupling_size_MHz": 0.348, "highest_NQR_line_MHz": 0.074}, "Hg": {"Vzz_1e21_V_per_m2": -39.8, "asymmetry": 0.31, "Vzz_axis": "at 15° to its shortest bond (to F)", "isotope": "201Hg", "quadrupole_coupling_size_MHz": 373, "highest_NQR_line_MHz": 189}, "F1": {"Vzz_1e21_V_per_m2": 10.9, "asymmetry": 0.1}, "F2": {"Vzz_1e21_V_per_m2": 6.45, "asymmetry": 0.16}}}, "structure": {"cell": {"a": 7.552, "b": 7.275, "c": 8.217, "beta": 119.22}, "sites": [["Cs", "4e", 0.1853, 0.0954, 0.2634], ["Hg", "4e", 0.3846, 0.5895, 0.3511], ["F", "4e", 0.1245, 0.7125, 0.1219], ["F", "4e", 0.4379, 0.1395, 0.6542]], "relaxed_in": "r²SCAN", "starting_structure": "a calculated one from the Alexandria database"}, "ground_state": {"method": "r²SCAN", "program": "dft", "energy_above_hull_meV_per_atom": 36, "magnetic_order": "none"}, "run_times": {"this_property": ["r²SCAN single point with electric field gradients (16 atoms, 5×5×5 k-mesh): 58 s on 4 vCPUs (Intel Xeon)."]}}